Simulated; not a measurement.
{"formula": "Na2Mn2SiSe6", "space_group": "C2/m", "property": "band gap", "method": {"name": "HSE06, without phonons or spin–orbit coupling", "program": "dft", "known_error": "In our tests HSE06 and r²SCAN disagreed on which magnets are half-metals, as on Co₂MnSi and Co₂FeSi, and we have no test of one spin's gap against measurement."}, "notes": ["HSE06 exaggerates a metal's splitting of the spins, and can make a half-metal of one that really has no such gap, or no moments.", "The calculation keeps the crystal's symmetry, so it could miss a gap that needs orbitals or charges to order, or atoms to pair.", "The remaining notes are on the crystal's structure and ground state.", "Without a U, r²SCAN can turn an insulating sulfide or selenide with moments into a metal, as r²SCAN did GaV₄S₈ in our tests, though most such metals had no gap in HSE06 either.", "r²SCAN can give a metal moments that are too large, or that the real one lacks, and can choose the wrong order."], "caution": "The crystal's structure or ground state is in some doubt; see the notes after the results.", "structure": {"cell": {"a": 6.397, "b": 11.007, "c": 7.395, "beta": 107.53}, "sites": [["Na", "4g", 0, 0.1701, 0], ["Mn", "4h", 0, 0.3311, 0.5], ["Si", "2c", 0, 0, 0.5], ["Se", "4i", 0.2462, 0, 0.3039], ["Se", "8j", 0.2266, 0.1582, 0.7022]], "relaxed_in": "r²SCAN", "starting_structure": "a calculated one from the Alexandria database"}, "values": {"band_gap_eV": 0.0, "gap_of_one_spin_eV": 1.85}, "ground_state": {"method": "r²SCAN", "program": "dft", "energy_above_hull_meV_per_atom": 71, "band_gap_eV": 0.0, "magnetic_order": "ferromagnetic", "kind_of_order_is_decided_in_this_method": false}, "notes_on_the_results": {"notes": ["The valence and conduction bands overlap, by at least 0.67 eV.", "It is a half-metal in HSE06: the minority spin has a gap of 1.85 eV, with the Fermi level about 0.8 eV above the gap's lower edge.", "In r²SCAN it is a half-metal too.", "The remaining notes are on the crystal's structure and ground state.", "The magnetic order is undecided, since the lowest states are too close to rank with confidence."]}, "run_times": {"this_property": ["HSE06 single point with band energies, 2 runs (11 atoms, 63 k-points, bands at 14 k-points, spin-polarised): 68 s to 2.5 min each on 16 vCPUs.", "PBEsol+U single point, 2 runs (11 atoms, 12 k-points, spin-polarised): 6 to 13 s each on 4 vCPUs (Intel Xeon).", "PBEsol+U search for the lowest filling of the orbitals (11 atoms, 12 k-points, spin-polarised, light settings): 8 s on 4 vCPUs (Intel Xeon).", "Together these used 60 vCPU-minutes."]}}